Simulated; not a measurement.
{"property": "core-level binding energies and their shifts (XPS)", "surface": "bare 4H-SiC(11-20)", "species": "EtOH (ethanol), after a reaction on the surface. It is split into C2H5O (bonded to the surface's Si) and H (bonded to the surface's C). Within the adsorbate 1 O–H bond opened.", "structure_from": "r²SCAN+rVV10 in our DFT code relaxed it, after a search with a learned potential. That search was for the whole adsorbate and met this product on the way, so other products may lie lower, and the barrier to it wasn't calculated. In that functional it lies at -3.55 eV from the clean slab and the free adsorbate.", "series": ["Core levels of the products of the adsorption of water and the alcohols, ROH, on bare 4H-SiC(11-20), changing the group R", "Core levels of the products of the adsorption of EtOH on the bare nonpolar faces of hexagonal semiconductors, changing the compound"], "slab": "The slab was cut from the bulk crystal, with 7 atomic layers and a bare, relaxed back. The lowest 3 are held. The best arrangements from annealing with the learned potential PET-MAD-S were at most 0.01 eV lower in DFT. Here its cell has 56 Si, 58 C, O and 6 H in all, on 1.07 nm², which makes 0.93 of the added species per nm².", "definition": "A binding energy is the energy that takes one electron out of that atom's core shell, with the other electrons relaxed and the nuclei held, as in the main line of an X-ray photoelectron spectrum (XPS). It counts from the clean face's vacuum level, with the substrate's own lines held where they are on the clean face, as spectra are aligned in practice. A measured spectrum counts from the sample's Fermi level, and so lies several eV lower, so it's the distances between the lines here, the substrate's included, that compare with one. A shift is this line less the other, so that a positive one is a higher binding energy. Its initial-state part is the change in the depth of the shell's Kohn–Sham level without a hole, and its final-state part is the rest, which is negative where the hole is better screened. Satellites, multiplets and vibrations are left out.", "method": "Plane-wave PAW DFT in VASP 6.6.1, in r²SCAN, HSE06 and PBEsol, all on that one structure, with a cutoff of 450 eV, real-space projectors, Gaussian smearing of 0.05 eV, a shifted 2×2 mesh, and the Coulomb kernel cut off across the vacuum. The PAW files are Si_GW, C, O and H. Each energy is the difference of two self-consistent total energies, with and without the hole (ΔSCF). The hole is spherical and has no spin, and the rest of the core is frozen. The runs have no spin. The electron leaves the slab. Our own classical correction turns the thin slab, with a hole in every cell, into a thick solid with one hole. It treats the hole as a charge in a layered dielectric (after Komsa and Pasquarello, Phys. Rev. Lett. 110, 095505, 2013), whose permittivity is the slab's own answer to a field in r²SCAN. With a hole the bands' fillings are held, with few or no empty bands, so VASP's warnings of too few bands and of their order are expected. The energy is minimised until a step gains under 3 meV, or for at most 16 steps (twice, if those still gain over 30), in PBEsol from the ground state's orbitals, and then in each other functional from the last one's. That aims at the state which grows out of the ground state, though where the hole pulls an empty level down, electrons can drift into it. HSE06 took one point of that mesh, plus r²SCAN's change from there to the whole mesh. Charges are Bader's, from critic2, and count the hole's own. They're only a rough guide to a shift, since a hole makes its atom's basin swell, and the border between two atoms of one element moves easily. So a species' gain of Bader electrons overstates what the hole draws from the slab, most of all where its atom is bonded to the surface. A bond here is a distance within about 0.4 Å of the sum of two covalent radii.", "scale": "The calculation gives only differences, so each functional is made to match one measured line of each element, which no shift depends on: O 1s at 539.9 eV in H2O gas (as given by Ozaki et al., 2016); C 1s at 290.84 eV in CH4 gas (as given by Wang and Chong, 2025); Si 2p3/2 at 107.1 eV in SiH4 gas (our estimate from the 107.3 eV that Ozaki et al., 2016 give for Si 2p, which we take for the doublet's centre).", "known_errors": "Our lab check was on bare and ended faces of Si, Ge, diamond and SiC, small organic molecules on Si and Ge, and bare III–V faces. r²SCAN missed 31 measured shifts between two lines of one element in one sample by 0.12 eV on average, or 25% of their mean size (HSE06 by 0.12 eV and PBEsol by 0.14 eV), and by 0.6 at most, and had the right sign in 24 of the 25 of 0.2 eV or more. It missed 6 distances between lines of unlike elements by 0.17 eV on average, or 0.06% (HSE06 by 0.16 eV and PBEsol by 0.24 eV), and by 0.3 at most. In a change of those from one species or surface to another it missed by 0.23 eV, or 25% of the changes' mean size. That met our own marks. On the molecules by which we chose the PAW files, r²SCAN's shifts differed on average from those of all-electron PySCF, whose whole core relaxes, by 0.03 eV for O (2%; 8 molecules; 0.05 eV in the final-state part alone), 0.05 eV for C (1%; 10 molecules; 0.03 eV in the final-state part alone) and 0.18 eV for Si (7%; 6 molecules; 0.11 eV in the final-state part alone). In tests on a few insulators and semiconductors, a line moved by 0.03 eV on average and 0.16 at most with the holes twice as far apart, at the same coverage (21 holes, in PBEsol); by 0.03 eV on average and 0.10 at most with a thicker slab (9 holes, in PBEsol); by 0.01 eV on average and 0.08 at most with a finer k-mesh (15 holes, in PBEsol); by 0.03 eV on average and 0.13 at most with a cutoff of 600 eV and exact projectors (9 holes, in r²SCAN). Between our thin slabs of one compound, the distance of the substrate's own lines from each other varies by up to about 0.4 eV (0.7 in SrTiO₃). No shift of a surface species from a free molecule was checked against measurements, and such a one also has the error of the face's vacuum level. The lines are for this coverage, and include the field of the species in the other cells. In three PBEsol tests outside metals, a quarter of the coverage moved a line by 0.14 to 0.37 eV, or 14 to 27% of the species' change to the vacuum level. A line also depends on its structure: bonds 0.02 Å shorter moved one molecule's Hf 4f by 0.22 eV.", "substrate": {"about": "Its own lines are of a hole on one atom near the clean slab's middle, which is only 5 Å under its outermost atoms, moved by their initial-state shifts to the mean of that element's atoms there.", "binding_energy_eV": {"Si 2p3/2": {"r²SCAN": 105.53, "HSE06": 105.56, "PBEsol": 105.57}, "C 1s": {"r²SCAN": 287.81, "HSE06": 287.9, "PBEsol": 288.1}}, "standard_deviation_of_those_atoms'_levels_in_r²SCAN_eV": {"Si": 0.1, "C": 0.08}, "electronic_permittivity_in_the_slab's_middle_in_r²SCAN": 7.4, "change_of_the_vacuum_level_from_the_clean_face's_in_r²SCAN_eV": -0.38}, "lines": [{"line": "O 1s", "atom": "O1", "which_is": "O in C2H5O, bonded to C, and to Si of the surface", "atoms_like_it_with_itself": 1, "bond_lengths_ang": {"C": [1.42], "surface Si": [1.65]}, "height_over_the_clean_face's_outermost_heavy_atom_ang": 1.4, "binding_energy_eV": {"r²SCAN": 536.5, "HSE06": 536.43, "PBEsol": 536.63}, "shifts": [{"from": "free EtOH's O bonded to H and C", "eV": {"r²SCAN": -2.26, "HSE06": -2.33, "PBEsol": -2.2}, "initial-state_part_in_r²SCAN_eV": 0.3, "final-state_part_in_r²SCAN_eV": -2.56}], "in_r²SCAN": {"bader_charge_without_and_with_the_hole_e": [-1.4, -0.81], "species'_gain_of_bader_electrons_with_the_hole": 0.2, "correction_for_the_hole's_images_already_included_eV": 3.2}}, {"line": "C 1s", "atom": "C2", "which_is": "C in C2H5O, bonded to 2 H, O and C", "atoms_like_it_with_itself": 1, "bond_lengths_ang": {"H": [1.09, 1.1], "O": [1.42], "C": [1.51]}, "height_over_the_clean_face's_outermost_heavy_atom_ang": 2.3, "binding_energy_eV": {"r²SCAN": 291.11, "HSE06": 291.13, "PBEsol": 291.1}, "shifts": [{"from": "the substrate's own line", "eV": {"r²SCAN": 3.3, "HSE06": 3.23, "PBEsol": 3.0}, "initial-state_part_in_r²SCAN_eV": 1.6, "final-state_part_in_r²SCAN_eV": 1.7}, {"from": "free EtOH's C bonded to 2 H, O and C", "eV": {"r²SCAN": -1.23, "HSE06": -1.25, "PBEsol": -1.26}, "initial-state_part_in_r²SCAN_eV": 0.58, "final-state_part_in_r²SCAN_eV": -1.81}], "in_r²SCAN": {"bader_charge_without_and_with_the_hole_e": [0.55, -0.56], "species'_gain_of_bader_electrons_with_the_hole": 0.16, "correction_for_the_hole's_images_already_included_eV": 3.39}}, {"line": "C 1s", "atom": "C3", "which_is": "C in C2H5O, bonded to 3 H and C", "atoms_like_it_with_itself": 1, "bond_lengths_ang": {"H": [1.09, 1.09, 1.09], "C": [1.51]}, "height_over_the_clean_face's_outermost_heavy_atom_ang": 3.3, "binding_energy_eV": {"r²SCAN": 289.85, "HSE06": 289.84, "PBEsol": 289.86}, "shifts": [{"from": "the substrate's own line", "eV": {"r²SCAN": 2.04, "HSE06": 1.95, "PBEsol": 1.76}, "initial-state_part_in_r²SCAN_eV": -0.07, "final-state_part_in_r²SCAN_eV": 2.11}, {"from": "free EtOH's C bonded to 3 H and C", "eV": {"r²SCAN": -0.89, "HSE06": -0.9, "PBEsol": -0.91}, "initial-state_part_in_r²SCAN_eV": 0.51, "final-state_part_in_r²SCAN_eV": -1.4}], "in_r²SCAN": {"bader_charge_without_and_with_the_hole_e": [0.07, -1.08], "species'_gain_of_bader_electrons_with_the_hole": 0.11, "correction_for_the_hole's_images_already_included_eV": 3.63}}, {"line": "Si 2p3/2", "atom": "Si4", "which_is": "surface Si bonded to 3 C, and to O of the species", "atoms_like_it_with_itself": 1, "bond_lengths_ang": {"C": [1.82, 1.83, 1.95], "species O": [1.65]}, "height_over_the_clean_face's_outermost_heavy_atom_ang": 0.0, "binding_energy_eV": {"r²SCAN": 105.34, "HSE06": 105.35, "PBEsol": 105.35}, "shifts": [{"from": "the substrate's own line", "eV": {"r²SCAN": -0.19, "HSE06": -0.21, "PBEsol": -0.21}, "initial-state_part_in_r²SCAN_eV": -0.55, "final-state_part_in_r²SCAN_eV": 0.36}], "in_r²SCAN": {"bader_charge_without_and_with_the_hole_e": [2.9, 2.27], "correction_for_the_hole's_images_already_included_eV": 2.91}}, {"line": "C 1s", "atom": "C5", "which_is": "surface C bonded to H and 3 Si", "atoms_like_it_with_itself": 1, "bond_lengths_ang": {"H": [1.09], "Si": [1.82, 1.84, 1.99]}, "height_over_the_clean_face's_outermost_heavy_atom_ang": 0.0, "binding_energy_eV": {"r²SCAN": 288.81, "HSE06": 288.9, "PBEsol": 288.96}, "shifts": [{"from": "the substrate's own line", "eV": {"r²SCAN": 1.0, "HSE06": 1.0, "PBEsol": 0.86}, "initial-state_part_in_r²SCAN_eV": 0.75, "final-state_part_in_r²SCAN_eV": 0.25}], "in_r²SCAN": {"bader_charge_without_and_with_the_hole_e": [-2.15, -2.07], "correction_for_the_hole's_images_already_included_eV": 2.84}}], "agreement_of_the_functionals": {"shifts_whose_sign_they_agree_on": 7, "shifts_whose_sign_they_disagree_on": 0, "their_mean_span": "0.13 eV, or 8% of the shifts' mean size"}, "clean_face's_top_atoms'_binding_energies_in_r²SCAN_eV": ["C bonded to 3 Si, 0.0 Å deep: 287.25", "Si bonded to 3 C, 0.3 Å deep: 105.29", "Si bonded to 4 C, 1.5 Å deep: 105.42", "C bonded to 4 Si, 1.5 Å deep: 287.97"], "structure": {"about": "In Å, with z along the outward normal. The atoms with lines are numbered, and the rest of the species and the slab's nearest atoms follow.", "cell_ang": [[10.652, 0.0, 0.0], [0.0, 10.068, 0.0], [0.0, 0.0, 24.0]], "atoms": ["O1 0.00 0.00 0.00", "C2 0.80 -0.75 0.91", "C3 1.38 0.19 1.94", "Si4 -0.74 -0.62 -1.34", "C5 -0.74 2.67 -1.37", "H 0.58 0.71 2.47", "H 2.02 0.93 1.46", "H 1.98 -0.37 2.66", "H 1.62 -1.24 0.37", "H 0.18 -1.53 1.38", "H -0.19 2.27 -0.51", "Si -0.52 4.46 -1.63", "C -0.70 -2.43 -1.40", "C -2.41 0.12 -1.51", "Si -2.36 1.84 -1.63", "C 0.19 0.07 -2.92", "Si 0.20 1.93 -2.95", "C 2.92 0.14 -1.51", "Si 0.88 -3.16 -1.65", "Si -1.55 -3.05 -2.89", "C -1.58 5.12 -2.96", "Si -3.34 -0.54 -2.92", "C -3.36 2.62 -2.96", "C 1.08 5.16 -1.45", "C 1.95 2.61 -2.94", "C -0.69 2.59 -4.49", "Si 1.95 -0.54 -2.92", "Si -0.69 -0.56 -4.47", "Si 3.07 1.87 -1.68", "C 1.99 -2.42 -2.94", "Si -3.34 4.50 -2.93", "C -3.32 -2.42 -2.96", "Si 4.49 -0.67 -1.64"]}, "run_times": ["the ground state of a slab in VASP, in PBEsol and then r²SCAN, with its answer to a field (121 atoms): 497 s on 16 vCPUs (AMD EPYC).", "the ground state of a slab in VASP, in PBEsol and then r²SCAN and then HSE06 (121 atoms): 1,157 s on 16 vCPUs (AMD EPYC).", "a core hole of a slab in VASP, in PBEsol and then r²SCAN, 5 runs (121 atoms): 329 to 617 s each on 16 vCPUs (AMD EPYC, Intel Xeon).", "a core hole of a slab in VASP, in PBEsol and then r²SCAN and then HSE06, 5 runs (121 atoms): 612 to 980 s each on 16 vCPUs (AMD EPYC, Intel Xeon)."]}